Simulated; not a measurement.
{"formula": "K2ThMo3O12", "space_group": "C2/c", "property": "electric field gradients and quadrupole couplings", "method": {"name": "r²SCAN", "program": "dft", "known_error": "In our tests on 74 crystals, 83 quadrupole couplings of various elements lay typically 10% from the measured ones, and within 25% four times in five, though small ones can be far off."}, "notes": ["The gradients are for atoms at rest. Vzz is the tensor's principal value of largest size. A coupling is the size of eQVzz/h, for the isotope's tabulated quadrupole moment Q (Stone, IAEA, INDC(NDS)-0833, 2021). A site's number counts its element's sites in the structure's order.", "Spin–orbit coupling is left out, which can move the gradients at and beside Th. In our tests it moved some heavy elements' by next to nothing, and Bi's in Bi₂Se₃ by over half.", "We haven't compared a gradient at Th with measurement, so the known error doesn't cover it.", "The remaining notes are on the crystal's structure and ground state.", "In a wide-gap oxide of Ti, V, Nb, Ta, Mo or W, the gap in r²SCAN is typically 0 to 15% below the measured edge of absorption, by our tests."], "caution": "Some of these results are doubtful; see the notes after them.", "structure": {"cell": {"a": 17.741, "b": 12.122, "c": 5.371, "beta": 105.65}, "sites": [["K", "8f", 0.1676, 0.1221, 0.4225], ["Th", "4e", 0, 0.3714, 0.25], ["Mo", "4e", 0, 0.8571, 0.25], ["Mo", "8f", 0.1562, 0.3898, 0.8973], ["O", "8f", 0.0424, 0.2272, 0.5405], ["O", "8f", 0.0734, 0.0606, 0.9346], ["O", "8f", 0.074, 0.4604, 0.6516], ["O", "8f", 0.1084, 0.3121, 0.0971], ["O", "8f", 0.2062, 0.3009, 0.7509], ["O", "8f", 0.2229, 0.4729, 0.1115]], "relaxed_in": "r²SCAN", "starting_structure": "a measured one from the Crystallography Open Database"}, "values": {"sites": {"K": {"Vzz_1e21_V_per_m2": 1.28, "asymmetry": 0.59, "Vzz_axis": "at 89° to its shortest bond (to O)", "isotope": "39K", "quadrupole_coupling_size_MHz": 1.87, "highest_NQR_line_MHz": 0.985}, "Th": {"Vzz_1e21_V_per_m2": 17.4, "asymmetry": 0.97, "isotope": "229Th", "quadrupole_coupling_size_MHz": 1305, "highest_NQR_line_MHz": 347}, "Mo1": {"Vzz_1e21_V_per_m2": 2.45, "asymmetry": 0.95, "isotope": "95Mo", "quadrupole_coupling_size_MHz": 1.3, "highest_NQR_line_MHz": 0.347}, "Mo2": {"Vzz_1e21_V_per_m2": 6.4, "asymmetry": 0.82, "isotope": "95Mo", "quadrupole_coupling_size_MHz": 3.4, "highest_NQR_line_MHz": 0.927}, "O1": {"Vzz_1e21_V_per_m2": 3.52, "asymmetry": 0.68, "isotope": "17O", "quadrupole_coupling_size_MHz": 2.18, "highest_NQR_line_MHz": 0.608}, "O2": {"Vzz_1e21_V_per_m2": -2.23, "asymmetry": 0.24, "isotope": "17O", "quadrupole_coupling_size_MHz": 1.38, "highest_NQR_line_MHz": 0.409}, "O3": {"Vzz_1e21_V_per_m2": 3.73, "asymmetry": 0.26, "isotope": "17O", "quadrupole_coupling_size_MHz": 2.31, "highest_NQR_line_MHz": 0.683}, "O4": {"Vzz_1e21_V_per_m2": 3.05, "asymmetry": 1.0, "isotope": "17O", "quadrupole_coupling_size_MHz": 1.89, "highest_NQR_line_MHz": 0.5}, "O5": {"Vzz_1e21_V_per_m2": -2.35, "asymmetry": 0.21, "isotope": "17O", "quadrupole_coupling_size_MHz": 1.46, "highest_NQR_line_MHz": 0.433}, "O6": {"Vzz_1e21_V_per_m2": -2.51, "asymmetry": 0.47, "isotope": "17O", "quadrupole_coupling_size_MHz": 1.56, "highest_NQR_line_MHz": 0.449}}}, "ground_state": {"method": "r²SCAN", "program": "dft", "energy_above_hull_meV_per_atom": 0, "magnetic_order": "none"}, "notes_on_the_results": {"notes": ["Where the asymmetry is near 1, Vzz's sign and axis say little.", "The remaining notes are on the crystal's structure and ground state.", "Learned potentials relaxed some other structures of this formula and put them higher, and DFT didn't calculate them, so one may still be lower."]}, "run_times": {"this_property": ["r²SCAN single point with electric field gradients (36 atoms, 75 k-points): 20 s on 16 vCPUs (AMD EPYC)."]}}